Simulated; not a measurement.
{"formula": "AgInGeSe4", "space_group": "I-4", "property": "band gap", "method": {"name": "HSE06, without phonons or spin–orbit coupling, but for the values that name the coupling", "program": "dft", "known_error": "In our tests on 80 compounds of Cu or Ag, HSE06 missed the measured gap by 0.35 eV on average, and was usually too narrow."}, "caution": "The crystal's structure or ground state is in some doubt; see the notes after the results.", "values": {"band_gap_eV": 2.01, "gap_type": "direct", "valence_top_at": "Γ", "conduction_bottom_at": "Γ", "least_direct_gap_eV": 2.01, "band_gap_with_spin_orbit_eV": 1.92}, "measured": ["Measured on AgInGeSe4 (tetragonal): band gap 1.58 eV."], "structure": {"cell": {"a": 6.02, "c": 10.547}, "sites": [["Ag", "2a", 0, 0, 0], ["In", "2b", 0, 0, 0.5], ["Ge", "2c", 0, 0.5, 0.25], ["Se", "8g", 0.2435, 0.2524, 0.356]], "relaxed_in": "r²SCAN+rVV10", "starting_structure": "a calculated one from the Alexandria database"}, "ground_state": {"method": "r²SCAN+rVV10", "program": "dft", "energy_above_hull_meV_per_atom": 19, "band_gap_eV": 1.45, "magnetic_order": "none"}, "notes_on_the_results": {"notes": ["The gap with spin–orbit coupling is HSE06's, less the 0.09 eV that the coupling takes from the gap in r²SCAN on this structure.", "The remaining notes are on the crystal's structure and ground state.", "The crystal lies 19 meV per atom above another structure of this formula, one from the Materials Project in space group I-4 too but with its atoms arranged differently."]}, "run_times": {"this_property": ["HSE06 single point with band energies (7 atoms, 75 k-points, bands at 5 k-points): 38 s on 16 vCPUs (AMD EPYC).", "r²SCAN single point, 2 runs (7 atoms): 11 s (200 k-points) and 12 s (4×4×4 k-mesh) on 4 vCPUs (AMD EPYC).", "r²SCAN single point with band energies, 2 runs (7 atoms, 4×4×4 k-mesh): 7 s (bands at 3 k-points) and 13 s (bands at 44 k-points) on 4 vCPUs (AMD EPYC).", "r²SCAN+SOC single point with band energies (7 atoms, 4×4×4 k-mesh, with a search for the band edges over many further k-points): 20 s on 16 vCPUs (AMD EPYC).", "Together these used 18 vCPU-minutes.", "Of these, the runs added for a study of the band edges with spin–orbit coupling (methods run: r²SCAN, r²SCAN+SOC) used 8.2 vCPU-minutes.", "A calculation may also rest on runs that weren't added for it."]}}